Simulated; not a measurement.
{"film": "amorphous In–Zn oxide (In:Zn = 1:5)", "defect": "one H in an oxygen vacancy", "method": "Plane-wave PAW DFT in VASP 6.6.1, with the potentials In_d, Ga_d_GW, Zn, O and H, at 450 eV, in a periodic amorphous cell of about 72 metal atoms, made self-consistent at the one k-point (¼, ¼, ¼). Each run begins with a rough one in PBEsol, which in a charged cell gives a BRMIX warning, as it starts from neutral atoms. Every run is a single point at a structure that r²SCAN relaxed in our DFT code, in a cell that a learned potential had quenched. A defect's structure is a minimum from a search about one site. It needn't be the lowest there, nor its charge the stable one. The cell has one defect for about 100 O, and a uniform background cancels any charge. Its O are matched to the perfect film's by the least movement, which also names any vacant site, and a distance from the defect is from the nearest of that site and its H. r²SCAN and LAK are meta-GGAs, and HSE06 is a screened hybrid. A shift is a core electron's binding energy, as XPS sees it, less its element's mean in the perfect cell. An initial-state shift has no hole, and is that of the depth of r²SCAN's 1s level, for the metals too. A shift with the hole comes from the cost in total energy of taking an electron from one atom's O 1s, In 3d, Ga 2p or Zn 2p shell and out of the cell, while the valence electrons relax, without spin, and the atoms and the other core electrons are held. That cost less the 1s level's depth is set against its mean over eight O, or two atoms of that metal, drawn at random from the perfect cell, and the difference is added to the initial-state shift. A defect's cell is aligned with the perfect one on the levels of the half of the atoms that lie furthest from the defect. The atoms described are any hydroxyl's O, the nearest metal to any H on metal and, where electrons are trapped, the nearby metal or pair of metals whose spheres gain most s electrons in r²SCAN. Beside an H, those must also match the metals that hold the electrons in our DFT code. If that leaves no O or no metal, the most changed one is added, which is that within 4 Å whose 1s level the defect moves most, up or down. In, Ga and Zn count as bonded to O within 2.65, 2.35 and 2.5 Å, and to H within 2.45, 2.2 and 2.25, and H to O within 1.3.", "film's_making": "The film is modelled by 6 cubic, periodic and stoichiometric cells of 150 atoms, with no surface and no hydrogen of their own. A learned potential cooled each from a melt, at 30 K/ps from 1,900 to 700 K, at no pressure. Most compositions were cooled more slowly, but those like this one then tend to crystallise. 2 more of this film's cells were dropped for beginning to crystallise. r²SCAN relaxed the cells to zero pressure, though a cube keeps a shear stress of about 1 GPa, and aged them: it put a vacancy (neutral, and +2) or a proton at each O, or a hydride beside each metal atom, relaxed, undid that and relaxed again, and kept any form that was over 0.04 eV lower with no O–O or metal–metal bond. A wider search can still find lower ones. A sputtered or ALD film isn't made so, and its structure may differ.", "known_errors": "An initial-state shift can have the wrong sign beside a defect: in our first 450 or so defects, r²SCAN's hole added 0.4 to 1.0 eV at a hydroxyl, and took 0.3 to 1.0 eV from a metal with trapped electrons, 0.2 ± 0.1 from a hydride's metal and 0.1 ± 0.2 from an O beside a vacancy. Beside a charged defect that was alone, with no free carriers, the shifts would be roughly 0.2 eV higher for each positive charge and lower for each negative one, which can be 100% of them, and that isn't added. The few drawn atoms leave the zero of the shifts with a hole unsure by about 0.04 eV, or 8% of a shift of 0.5 eV. In five defects' cells, a cutoff of 600 eV or four k-points moved r²SCAN's shifts by at most 0.01 eV, or 2% of their mean size. Between gases, such shifts were within about 5% of those of PySCF with all electrons, though each metal had only two or three gases. No larger cell was tried, and no second code has repeated a film.", "lab_check": "Against hydroxyls' measured O 1s shifts in eight crystalline hydroxides and oxyhydroxides, r²SCAN's were 14% (0.16 eV) off on average, mostly too small, which passes our bar of 25%. LAK's and HSE06's were 12% off. In amorphous InGaZnO₄, ZnGa₂O₄ and ZnAl₂O₄, seven separations of O 1s from a metal's line, less the same in that metal's own oxide, were 92% (0.23 eV) off in r²SCAN, which misses that bar, though the sources themselves scatter by 0.1 to 0.3 eV. The shifts of metal–metal bonds in GaSe and InSe had the right sign and were 33% too small, but are too few for a test. No shift at a vacancy or a hydride was checked.", "series": "XPS shifts: single H atoms in oxygen vacancies in amorphous In–Zn oxide (In:Zn = 1:5)", "cell": {"name": "cell 5, site 147", "atoms_with_no_defect": "In12 Zn60 O78", "side_Å": 12.18, "film's_density_g/cm³": 5.92}, "charge": "+1", "hydrogen_is": "H on metal", "metals_about_the_vacant_site_in_the_perfect_film": "In2Zn2", "atoms_within_4_Å_of_the_defect_or_described_below,_by_their_numbers_in_this_cell,_xyz_in_Å": "the vacant site: 0.19 0.24 0.23; H 149: 0.00 0.00 0.00; Zn 57: -0.31 0.48 -1.57; In 11: -1.24 -0.50 1.75; In 3: 2.00 -1.25 0.75; O 120: 0.75 -0.82 2.34; Zn 70: -0.12 2.96 0.08; O 85: 1.78 2.52 0.62; O 91: -1.74 -2.21 0.51; O 77: -2.31 0.26 -1.77; O 86: 1.08 -0.28 -2.73; O 112: -0.37 2.42 -1.72; O 141: 1.33 -2.65 -0.66; O 105: -2.68 0.88 1.28; Zn 43: -2.51 -1.59 -1.29; O 123: 3.34 -0.34 -0.50; Zn 24: 0.75 -2.22 -2.68; Zn 39: -3.27 1.36 -0.48; O 146: -0.75 3.30 1.94; In 0: 3.33 1.88 -0.59; In 1: -0.39 -3.67 -0.20; Zn 38: 1.20 3.06 2.41; Zn 65: 0.77 0.31 3.95; O 99: -1.19 -2.57 -2.50; O 143: -1.20 0.66 3.79", "atoms": [{"line": "O 1s of atom 120", "is": "the most changed O within 4 Å", "neighbours_(and_how_many_O_each_metal_has)": "Zn at 1.97 Å (4 O), In at 2.06 Å (4 O), In at 2.10 Å (5 O)", "from_the_defect_Å": 2.43, "in_the_perfect_film": "Zn at 1.96 Å (4 O), In at 2.13 Å (5 O), In at 2.20 Å (6 O), Zn at 2.23 Å (5 O)", "moved_from_there_Å": 0.3, "initial-state_shift_in_r²SCAN_eV": 0.38, "of_which_the_change_from_the_perfect_film_eV": 0.31, "shift_with_the_hole_eV": {"r²SCAN": 0.21, "LAK": 0.24, "HSE06": 0.28}}, {"line": "Zn 2p of atom 57", "is": "the nearest metal to an H on metal", "neighbours": "O at 1.95, 1.96 and 2.03 Å; H at 1.68 Å; nearest metal Zn at 2.98 Å", "from_the_defect_Å": 1.68, "in_the_perfect_film": "O at 1.93, 1.97, 2.00 and 2.01 Å; nearest metal Zn at 2.77 Å", "moved_from_there_Å": 0.14, "initial-state_shift_in_r²SCAN_eV": 0.42, "of_which_the_change_from_the_perfect_film_eV": 0.6, "shift_with_the_hole_eV": {"r²SCAN": 0.11, "LAK": 0.1, "HSE06": 0.1}}], "other_atoms_within_4_Å": {"columns": "the atom (and its neighbours), its distance from the defect in Å, its initial-state shift in r²SCAN, and the change in that from the perfect film, in eV", "rows": ["In 11 (5 O and 1 H, was 6 O) 2.21 0.48 0.26", "In 3 (4 O, was 5 O) 2.40 0.53 0.33", "Zn 70 (4 O) 2.74 0.21 0.22", "O 85 (In2Zn2) 2.81 -0.16 0.02", "O 91 (In2Zn2) 2.86 0.66 0.00", "O 77 (Zn4) 2.93 0.30 -0.01", "O 86 (Zn4) 2.95 0.08 0.05", "O 112 (InZn3) 2.98 0.03 0.25", "O 141 (In3Zn) 3.03 0.44 0.12", "O 105 (In2Zn) 3.10 -0.31 0.16", "Zn 43 (4 O) 3.24 0.21 -0.02", "O 123 (In2Zn2) 3.29 0.29 0.13", "Zn 24 (4 O) 3.56 -0.05 0.11", "Zn 39 (4 O) 3.58 -0.19 0.00", "O 146 (InZn4) 3.63 0.06 0.05", "In 0 (5 O) 3.65 0.28 0.01", "In 1 (4 O) 3.69 0.53 0.03", "Zn 38 (4 O) 3.71 0.06 -0.03", "Zn 65 (4 O) 3.76 0.05 0.08", "O 99 (Zn4) 3.78 0.01 0.04", "O 143 (In2Zn3) 3.85 0.27 -0.04"]}, "initial-state_shifts_in_r²SCAN_of_the_cell's_77_O": {"mean_change_from_the_perfect_film_of_the_12_within_4_Å_eV": 0.09, "greatest_eV": {"here": 0.91, "at_the_same_sites_in_the_perfect_film": 0.9}, "number_over_+0.8_eV": {"here": 1, "at_the_same_sites_in_the_perfect_film": 1}}, "rough_addition_to_the_shifts_beside_the_defect_if_it_were_alone,_with_no_background_or_free_carriers,_as_a_point_charge_in_the_film's_calculated_static_permittivity_eV": 0.23, "mean_seconds_for_one_hole_on_16_vCPUs,_with_the_last_two_starting_from_r²SCAN's_orbitals": {"the start in PBEsol": 166, "r²SCAN": 268, "LAK": 380, "HSE06": 1802}, "run_times": ["r²SCAN ground state, with core levels and field gradients, in VASP, 2 runs (150 atoms): 348 to 380 s each on 16 vCPUs (Intel Xeon).", "single points with a core hole in r²SCAN, then LAK, then HSE06, in VASP, 2 runs (150 atoms): 2,517 to 2,720 s each on 16 vCPUs (AMD EPYC, Intel Xeon).", "LAK ground state, with core levels and field gradients, in VASP (150 atoms): 398 s on 16 vCPUs (Intel Xeon).", "HSE06 ground state, with core levels and field gradients, in VASP (150 atoms): 2,705 s on 16 vCPUs (AMD EPYC)."]}